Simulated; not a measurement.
{"formula": "TlAg2RuBr8", "space_group": "P2/m", "property": "Bader charges", "method": {"name": "r²SCAN+rVV10, with Bader's analysis of the density", "program": "our DFT code", "known_error": "In our tests on over 100 crystals, our DFT code's and VASP's mean charges of an element differed by 0.01 e in the median, and by about 0.3 e at most, in perchlorates, where our DFT code's match a calculation with all the electrons."}, "notes": ["Sites are numbered by element in the order of the structure's list, and are given only where an element's atoms differ by 0.05 e or more.", "A Bader charge is not an oxidation state: in a salt it's usually smaller, and in an alloy it also counts how the atoms share the space.", "Our own script averages the atoms' charges, and gives any maximum of the density on a bond between two like atoms of a non-metal or metalloid to those atoms.", "Electrons between the atoms, as in an electride, count as an atom's unless the density has a maximum there.", "The values leave out spin–orbit coupling.", "The remaining notes are on the crystal's structure and ground state.", "Without a U, r²SCAN+rVV10 can turn an insulating oxide or halide with moments into a metal.", "The magnetic orders were compared without spin–orbit coupling, which is strong on Ru, and can change which is lowest.", "r²SCAN+rVV10 can give a metal moments that are too large, or that the real one lacks, and can choose the wrong order."], "structure": {"cell": {"a": 6.414, "b": 7.93, "c": 6.994, "beta": 111.63}, "sites": [["Tl", "1a", 0, 0, 0], ["Ag", "2k", 0, 0.2492, 0.5], ["Ru", "1b", 0, 0.5, 0], ["Br", "2m", 0.2577, 0, 0.7482], ["Br", "2n", 0.2221, 0.5, 0.7757], ["Br", "4o", 0.2533, 0.2774, 0.2202]], "relaxed_in": "r²SCAN+rVV10", "starting_structure": "a calculated one from the Alexandria database"}, "values": {"mean_charges_e": {"Tl": 1.05, "Ag": 0.54, "Ru": 0.89, "Br": -0.38}, "charges_of_unlike_sites_e": {"Br1": -0.44, "Br2": -0.35, "Br3": -0.36}, "mean_basin_volumes_Å3": {"Tl": 21.0, "Ag": 19.6, "Ru": 14.6, "Br": 31.7}}, "ground_state": {"method": "r²SCAN+rVV10", "program": "our DFT code", "energy_above_hull_meV_per_atom": 1, "magnetic_order": "antiferromagnetic"}, "run_times": {"this_property": ["Our DFT code, r²SCAN+rVV10 single point with Bader charges (24 atoms, 168 k-points, spin-polarised): 5.7 min on 16 vCPUs (Intel Xeon)."]}}